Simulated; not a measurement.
{"formula": "ZnMnN", "space_group": "R3m", "property": "band gap", "method": {"name": "HSE06, without phonons or spin–orbit coupling", "program": "dft", "known_error": "In our tests HSE06 left no gap in two magnets that are measured to have one of about 1 eV or more."}, "notes": ["The calculation keeps the crystal's symmetry, so it could miss a gap that needs orbitals or charges to order, or atoms to pair.", "The remaining notes are on the crystal's structure and ground state.", "r²SCAN can give a metal moments that are too large, or that the real one lacks, and can choose the wrong order."], "caution": "The crystal's structure or ground state is in some doubt; see the notes after the results.", "structure": {"cell": {"a": 2.879, "c": 14.817}, "sites": [["Zn", "3a", 0, 0, 0], ["Mn", "3a", 0, 0, 0.475], ["N", "3a", 0, 0, 0.8687]], "relaxed_in": "r²SCAN", "starting_structure": "a calculated one from the Alexandria database"}, "values": {"band_gap_eV": 0.0}, "ground_state": {"method": "r²SCAN", "program": "dft", "energy_above_hull_meV_per_atom": 132, "band_gap_eV": 0.0, "magnetic_order": "antiferromagnetic"}, "notes_on_the_results": {"notes": ["The remaining notes are on the crystal's structure and ground state.", "In its magnetic order, a distortion strains the crystal by up to 1.3% and shifts atoms by up to 0.02 Å, which is averaged out in the structure that is given."]}, "run_times": {"this_property": ["HSE06 single point with band energies (6 atoms, 225 k-points, bands at 5 k-points, spin-polarised): 29 s on 16 vCPUs (AMD EPYC).", "PBEsol+U single point, 6 runs (6 atoms, 36 k-points, spin-polarised): 5 to 6 s each on 4 vCPUs (AMD EPYC), summing to 32 s.", "PBEsol+U search for the lowest filling of the orbitals (6 atoms, 36 k-points, spin-polarised, light settings): 3 s on 4 vCPUs (AMD EPYC).", "HSE06 single point (6 atoms, 225 k-points, spin-polarised): 17 s on 16 vCPUs (AMD EPYC).", "Together these used 15 vCPU-minutes."]}}